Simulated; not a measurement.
{"title": "The binding of Al–C pairs in Cu", "host": {"structure": "face-centred cubic", "space_group": "Fm-3m (225)", "sites_in_the_supercell": 108, "its_shortest_side_Å": 10.7}, "method": "Plane-wave PAW DFT in VASP 6.6.1, at 0 K and with no zero-point energy, in one periodic supercell of the ideal crystal. The learned potential PET-MAD proposed starts, and r²SCAN relaxed them. PBEsol and RPBE are single points on those structures, scaled to each one's own volume, and might themselves prefer others. All three share r²SCAN's corrections for a denser k-mesh and for elastic images. Relaxations were at a fixed lattice, at 420 eV on a 2×2×2 shifted mesh. The pairs' began shaken, and any symmetry that they nearly ended with was then made exact. The guests' values are from final single points at 500 eV, on a 4×4×4 shifted mesh, with Gaussian smearing of 0.2 eV extrapolated to none. The denser mesh is 6×6×6 shifted, with r²SCAN's density held, so VASP warns of its stress and forces, which aren't used. The potential relaxed 33 placings of the pair, and r²SCAN 3 of those: the nearest few, and the potential's lowest. So a lower form, or a bound one further apart, can have been missed. Sites are compared without the correction for images, with a replaced atom going to the bulk. No run with a guest had spin.", "definitions": "A binding energy is the total energy of the two lone guests' cells, less that of the pair's cell and the perfect one, so it's positive where they attract. It's corrected for each cell's elastic energy with its periodic images, by point dipoles in an anisotropic continuum, from r²SCAN's stresses and stiffness in all three methods. Each guest is on the site that r²SCAN found lowest for it alone, of those listed as tried, and may shift in a pair. Only the lowest place of each sort is given, and another, such as a second kind of void, can lie within 0.03 eV. The host lacks only the atoms that the guests replace. No further vacancy, antisite or third guest takes part, and nothing precipitates, though any of those may lie far lower. Spins are collinear, with no spin–orbit coupling. A relaxation volume is that by which the free crystal would swell, and a moment is that in the atom's own sphere. A guest's neighbours are the host's atoms up to 0.35 Å beyond its nearest. A lone guest's offset of under 0.1 Å from its site may only be left from a shaken start.", "lab_check": "Pairs of a substitutional and an interstitial guest missed our mark against measurements. For O with Ti, V and Ta in Nb, r²SCAN binds too weakly by 0.19, 0.14 and 0.24 eV (27, 25 and 80%), so its mean error is 37% of their mean binding, where the mark was 30%. The signs and the order are right. Those measurements (Lauf and Altstetter, Acta Metall. 27, 1979) rest on a model of trapping in alloys of a few per cent. No other host, and no interstitial but O, was checked.", "known_errors": "The cell's size is probably the largest error. Going from 108 to 256 atoms moved r²SCAN's binding energy of the closest pair by 0.004 eV (2%) for Al–Al in Cu and 0.005 (10%) for Cu–Cu in Al, but by 0.08 (48%) for Ti–O in Al, whose greatest fell by 0.06 (60%). So one of under about 0.1 eV may be the cell's, even where the methods agree. Relaxing at the coarser settings can leave 0.02 eV, which is 20% of a weak binding of 0.1 eV. In five cases, denser meshes moved r²SCAN's by up to 0.024 eV (at most 14% of a case's largest), and the other two methods', with the shared correction, by up to 0.04 (at most 42%). In two, a higher cutoff with harder datasets moved them by up to 0.008 eV (5%). Those tests moved a lone guest's relaxation volume by up to 1.3 Å³ (20%). A harder search with the same potential, from another seed, found no lower pair in 6 of 6 cases. All these tests were in Al or Cu, but for one of the self-consistent mesh in Mo. Halving the smearing moves a binding energy by 0.005 eV on average (5% of a weak one), and by up to 0.025. No second code has repeated these values.", "host's_volume_per_atom_Å³": {"r²SCAN": 11.39, "PBEsol": 11.31, "RPBE": 12.41}, "lone_guests_in_r²SCAN": {"Al": {"site": "in place of Cu", "neighbours_Å": "12 Cu at 2.54", "off_its_site_Å": 0.0, "Bader_charge": 1.76, "relaxation_volume_Å³": 2.5, "principal_elastic_dipoles_eV": [2.5, 2.5, 2.5]}, "C": {"site": "between the sites", "other_sites_tried_eV_above_it": {"off-centre in a vacancy of Cu": 0.98}, "neighbours_Å": "6 Cu at 1.91", "Bader_charge": -0.93, "relaxation_volume_Å³": 9.6, "principal_elastic_dipoles_eV": [9.8, 9.8, 9.8]}}, "pairs": [{"distance_Å": 1.98, "binding_energy_eV": {"r²SCAN": -0.042, "PBEsol": -0.066, "RPBE": 0.024}, "of_which_the_corrections_eV": {"for_images": 0.011, "to_the_densest_mesh": 0.025}, "r²SCAN": {"shared_neighbours": 4, "change_in_relaxation_volume_Å³": 0.0, "host's_largest_move_Å": 0.14, "Al": {"neighbours_Å": "4 Cu at 2.46, 4 Cu at 2.58, 4 Cu at 2.74", "off_its_site_Å": 0.16, "Bader_charge": 1.92}, "C": {"neighbours_Å": "1 Cu at 1.89, 4 Cu at 1.92", "Bader_charge": -1.37}}}, {"distance_Å": 3.2, "binding_energy_eV": {"r²SCAN": -0.047, "PBEsol": -0.035, "RPBE": -0.029}, "of_which_the_corrections_eV": {"for_images": 0.011, "to_the_densest_mesh": 0.023}, "r²SCAN": {"shared_neighbours": 3, "change_in_relaxation_volume_Å³": 0.1, "host's_largest_move_Å": 0.14, "Al": {"neighbours_Å": "3 Cu at 2.51, 6 Cu at 2.56, 3 Cu at 2.59", "off_its_site_Å": 0.07, "Bader_charge": 1.73}, "C": {"neighbours_Å": "3 Cu at 1.90, 3 Cu at 1.92", "Bader_charge": -0.94}}}, {"distance_Å": 4.04, "binding_energy_eV": {"r²SCAN": 0.012, "PBEsol": 0.007, "RPBE": 0.021}, "of_which_the_corrections_eV": {"for_images": 0.009, "to_the_densest_mesh": 0.022}, "r²SCAN": {"shared_neighbours": 1, "change_in_relaxation_volume_Å³": 0.0, "host's_largest_move_Å": 0.13, "Al": {"neighbours_Å": "1 Cu at 2.50, 1 Cu at 2.51, 4 Cu at 2.53, 2 Cu at 2.55, 2 Cu at 2.56, 2 Cu at 2.57", "off_its_site_Å": 0.04, "Bader_charge": 1.76}, "C": {"neighbours_Å": "2 Cu at 1.90, 4 Cu at 1.91", "Bader_charge": -0.94}}}], "greatest_binding_energy_of_these_eV": {"r²SCAN": 0.012, "PBEsol": 0.007, "RPBE": 0.024}, "the_methods'_agreement": {"the_closest_form": "repels in r²SCAN and PBEsol; attracts in RPBE", "each_method's_lowest_form": "is within 0.02 eV of no binding in r²SCAN and PBEsol; attracts in RPBE", "methods_that_prefer_another_form_than_r²SCAN's_by_over_0.02_eV": "none"}, "atoms_near_r²SCAN's_lowest_pair_Å": "Al 0.00 0.00 0.00; C -3.61 0.00 -1.82; Cu -5.51 0.00 -1.81; Cu -3.60 0.00 -3.72; Cu -3.60 1.91 -1.81; Cu -3.60 -1.91 -1.81; Cu -3.60 0.00 0.09; Cu -1.70 0.00 -1.83; Cu 1.77 0.00 1.78; Cu -0.02 1.81 1.78; Cu -0.02 -1.81 1.78; Cu 1.77 1.81 -0.01; Cu 1.77 -1.81 -0.01; Cu -1.80 0.00 1.80; Cu 1.78 0.00 -1.83; Cu -1.80 1.82 -0.01; Cu -1.80 -1.82 -0.01; Cu 0.00 1.81 -1.82; Cu 0.00 -1.81 -1.82; Cu -5.41 1.81 -3.62; Cu -5.41 -1.81 -3.62; Cu -5.41 1.81 0.00; Cu -5.41 -1.81 0.00; Cu -1.79 1.81 -3.63; Cu -1.79 -1.81 -3.63", "doubts": ["Some of these results are doubtful; see the notes after them."], "notes_on_the_results": {"doubts": ["At 1.98 and 4.04 Å, the correction to the densest mesh is over half the size of r²SCAN's binding energy, and a denser one could change it again. The methods share that correction, so their agreement doesn't test it."]}, "run_times": ["a reference's energy against its size, by r²SCAN in VASP (1 atoms): 138 s on 32 vCPUs (AMD EPYC).", "a reference's energy against its size, by PBEsol in VASP (1 atoms): 50 s on 32 vCPUs (AMD EPYC).", "a reference's energy against its size, by RPBE in VASP (1 atoms): 55 s on 32 vCPUs (AMD EPYC).", "a relaxation by r²SCAN at the quick settings, in VASP, 9 runs (108 to 109 atoms): 539 to 1,865 s each on 32 vCPUs (AMD EPYC, Intel Xeon).", "the strained host, for its stiffness, by r²SCAN in VASP, 6 runs (1 atoms): 391 to 592 s each on 32 vCPUs (AMD EPYC).", "tests of the perfect cell for a distortion and a moment, by r²SCAN in VASP (108 atoms): 4,659 s on 32 vCPUs (AMD EPYC).", "a single point by r²SCAN at the final settings, and on a denser mesh with its density held, in VASP, 7 runs (108 to 109 atoms): 1,331 to 10,531 s each on 32 vCPUs (AMD EPYC, Intel Xeon).", "a search with the learned potential PET-MAD, 6 runs: 55 to 189 s each on 8 vCPUs (AMD EPYC, Intel Xeon).", "a single point by PBEsol at the final settings, in VASP, 6 runs (108 to 109 atoms): 366 to 1,629 s each on 32 vCPUs (AMD EPYC, Intel Xeon).", "a single point by RPBE at the final settings, in VASP, 6 runs (108 to 109 atoms): 449 to 2,412 s each on 32 vCPUs (AMD EPYC, Intel Xeon)."]}